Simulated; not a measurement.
{"formula": "CaSc4Cu5", "space_group": "P4/mmm", "property": "plasma frequency and Fermi velocity", "method": {"name": "r²SCAN", "program": "The DFT code and BoltzTraP2 26.3.1", "known_error": "In our tests on 28 metals, its plasma frequencies missed the measured ones by 13% in the median and were mostly too high, most of all in the magnets Fe and FeSn, at 1.7 and 2.6 times the measured."}, "notes": ["BoltzTraP2 interpolated the bands from 1890 irreducible k-points. The sums over the Fermi surface are at 300 K, without spin–orbit coupling. The plasma frequency is Drude's, unscreened. All electrons are taken to have one mean free path λ, which isn't calculated. Correlations that make electrons heavier are left out."], "structure": {"cell": {"a": 3.286, "c": 16.51}, "sites": [["Ca", "1a", 0, 0, 0], ["Sc", "2g", 0, 0, 0.2099], ["Sc", "2g", 0, 0, 0.4031], ["Cu", "1d", 0.5, 0.5, 0.5], ["Cu", "2h", 0.5, 0.5, 0.1243], ["Cu", "2h", 0.5, 0.5, 0.3055]], "relaxed_in": "r²SCAN", "starting_structure": "a calculated one from the Alexandria database"}, "values": {"plasma_frequency_eV": 4.43, "rms_fermi_velocity_1e5_m_per_s": 4.68, "resistivity_times_mean_free_path_1e-16_ohm_m2": 12.2, "lowest_plasma_frequency_eV": 3.06, "highest_plasma_frequency_eV": 4.97, "resistivity_times_mean_free_path_along_best_axis_1e-16_ohm_m2": 10.0, "resistivity_times_mean_free_path_along_worst_axis_1e-16_ohm_m2": 22.0}, "ground_state": {"method": "r²SCAN", "program": "dft", "energy_above_hull_meV_per_atom": 26, "magnetic_order": "none"}, "notes_on_the_results": {"notes": ["The plasma frequency is 4.97 eV in the ab plane and 3.06 along c, with a root mean square of 4.43. On their own k-mesh, these sums have 0.61 states per eV and atom at the Fermi level.", "The resistivity times λ is 10.0 × 10⁻¹⁶ Ω m² in the ab plane and 22.0 along c, with a harmonic mean of 12.2."]}, "run_times": {"this_property": ["r²SCAN single point with band energies (10 atoms, 288 k-points, bands at 56 k-points): 22 s on 4 vCPUs (AMD EPYC).", "r²SCAN single point with band energies, 9 runs (10 atoms, 288 k-points): from 12 s (bands at 128 k-points) to 30 s (bands at 945 k-points) on 16 vCPUs (AMD EPYC), summing to 3.2 min.", "BoltzTraP2, band interpolation and Boltzmann transport, 5 runs (10 atoms, 9 bands): from 5 s (56 irreducible k-points) to 34 s (1,890 irreducible k-points) on 4 vCPUs (AMD EPYC), summing to 62 s.", "Together these used 57 vCPU-minutes."]}}